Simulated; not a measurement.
{"property": "adsorption energy", "adsorbate": "RuCpEt(CO)2", "adsorbate_name": "dicarbonyl(cyclopentadienyl)(ethyl)ruthenium", "adsorbate_formula": "C9H10O2Ru", "surface": "Ru(0001), with a quarter layer of O in hcp hollows (2×2)", "series": ["Adsorption of compounds of Ru on Ru(0001), with a quarter layer of O in hcp hollows (2×2), changing the ligands", "Adsorption of RuCpEt(CO)2 on metals with adsorbed O, changing the metal, with its usual cover of O", "Adsorption of RuCpEt(CO)2 on the metals, nitrides and oxides that meet in selective deposition, changing the surface", "Adsorption of RuCpEt(CO)2 on Ru(0001), changing how the surface is ended"], "definition": "The energy of the slab with one adsorbate, less those of the relaxed clean slab and the free adsorbate, so that a negative one means binding. It has no zero-point, thermal or spin–orbit term.", "method": "Plane-wave PAW DFT, with a dipole correction and Gaussian smearing of 0.2 eV, extrapolated to none. r²SCAN+rVV10 relaxed the slabs at a cutoff of 570 eV with a shifted 2×2 mesh, and their energies are single points with a shifted 3×3 mesh. rev-vdW-DF2 and vdW-DF2 each relaxed the lowest structure and its references again, with no search of its own (so a looser form may be lower in it) and with the slab scaled to its own lattice, at 510 eV (570 for vdW-DF2). The free adsorbate is in a box, at Γ with 0.01 eV of smearing, relaxed from a conformer that the learned potential OrbMol chose. The DFT code's cutoffs are the middle of a smooth edge, and its single points have its search for lower electronic states. The slab's runs have no spin, and that with the adsorbate was tested for a magnetic state.", "slab": "The slab was cut from the bulk crystal, with 4 atomic layers. The lowest 2 are held at the bulk's places. Its cell has 64 Ru and 4 O, and one adsorbate on one side, which is 0.99 per nm².", "search": "The learned potential PET-MAD with D3 and another learned potential proposed poses from 240 starts and 48 further moves. DFT took a few steps in 15 trials, and went on to relax 4. The search was for the whole molecule, and didn't look for its reactions, whose products may lie much lower. A further search with PET-MAD, from 80 more starts, let the molecule's ligands slip on its metal, and DFT's trials include its best whole poses. Starts were put in contact, so a barrier may lie between the gas and a structure here.", "known_errors": "This sort of face wasn't checked against measurements. On others r²SCAN+rVV10 mostly bound small adsorbates too strongly, with mean errors of 23% for atoms, radicals and CO on bare metals, 31% for other molecules there and 41% on bare conducting compounds. Against the RPA on its own structures, on Cu, Ru, Mo and TiN, r²SCAN+rVV10 bound molecules more strongly by 0.42 eV on average (44%, in 38 cases), and atoms and radicals by 0.45 eV (12%, in 17). rev-vdW-DF2 did so by 21% and 13%. In 70 random cases, two searches that were at least as thorough as this one differed by over 0.05 eV in five (by up to 1.2 eV, or about 50%), and in a sixth only one of them found a minimum with the molecule whole. So a lower structure is missed in a few per cent or more. In 25 cases, 1.3 to 2 times the area moved the energy by 0.02 eV on average (1%), and 0.19 at most. On ten metallic faces two more held layers moved CO's and O's energies by 0.06 eV on average (2%), and by 0.13 at most.", "adsorption_energy_eV": {"r²SCAN+rVV10": -2.76, "rev-vdW-DF2": -2.34, "vdW-DF2": -0.6}, "agreement": "The 3 functionals agree on the sign. They span 2.16 eV, or 78% of r²SCAN+rVV10's value.", "lower_product_from_another_start": {"about": "So in r²SCAN+rVV10 the whole adsorbate is at best metastable. The barrier to this wasn't calculated and may be high, and other products may lie lower.", "binding": "It is split into C7H5O2Ru (bonded to the surface's Ru) and C2H5 (bonded to the surface's Ru). Within the adsorbate 1 Ru–C bond opened.", "energy_from_the_same_zero_eV": {"r²SCAN+rVV10": -3.54, "rev-vdW-DF2": -3.02, "vdW-DF2": -1.03}}, "log10_of_the_desorption_rate_per_s": {"about": "Only an estimate, which takes the binding energy for the barrier. Its prefactor of 1e16 per second is assumed, and could be off by two or three powers of ten. Each 0.1 eV of error in the energy is about another, and r²SCAN+rVV10 mostly binds too strongly, so the true rate is probably higher, and may lie outside the range. A reaction may come first.", "150 °C": {"r²SCAN+rVV10": -17, "range_over_the_functionals": [-17, 9]}, "300 °C": {"r²SCAN+rVV10": -8, "range_over_the_functionals": [-8, 11]}}, "in_r²SCAN+rVV10": {"geometry": {"about": "A bond here is a distance within 0.4 Å of the sum of two covalent radii, or 0.3 Å with H.", "binding": "2 of its C are each bonded to 3 Ru of the surface; 2 of its O are each bonded to 1 Ru of the surface.", "bonds_to_the_surface": {"adsorbate C (which had bonds to 1 O and 1 Ru) to surface Ru (which had 1 O among its neighbours)": {"ang": [2.17, 2.2, 2.21, 2.23], "bond_index_ICOBI": [0.41, 0.38, 0.37, 0.36]}, "adsorbate O (which had bonds to 1 C) to surface Ru": {"ang": [2.15, 2.15], "bond_index_ICOBI": [0.28, 0.28]}, "adsorbate C (which had bonds to 1 O and 1 Ru) to surface Ru": {"ang": [2.26, 2.29], "bond_index_ICOBI": [0.24, 0.23]}}, "height_of_its_lowest_C_over_the_outermost_O_ang": 0.47, "its_most_changed_bonds_free_and_adsorbed_ang": {"Ru–C": [[1.847, 1.984], [1.847, 1.965], [2.294, 2.376], [2.154, 2.218]], "C–O": [[1.152, 1.239], [1.152, 1.236]], "C–C": [[1.433, 1.409], [1.418, 1.441], [1.413, 1.423], [1.434, 1.424]]}, "largest_move_in_the_slab_but_for_H_ang": {"Ru": 0.21}, "shortest_distance_to_its_periodic_images_ang": 5.22}, "parts_of_the_energy_eV": {"straining_the_slab": 0.57, "straining_the_adsorbate": 2.53, "between_its_periodic_images_without_the_slab": -0.02, "joining_the_two_in_those_shapes": -5.84}, "rVV10's_term_within_the_whole_eV": -1.18, "bader_charges_e": {"net_on_the_adsorbate's_atoms": -0.65, "at_its_closest_bonds_before_and_after": {"surface Ru (which had 1 O among its neighbours)": [0.24, 0.3], "adsorbate O (which had bonds to 1 C)": [-1.2, -1.14], "adsorbate C (which had bonds to 1 O and 1 Ru)": [0.98, 0.48], "surface Ru": [-0.01, 0.2]}}, "dipole_of_the_free_adsorbate_debye": 3.34, "work_function_clean_and_covered_eV": [5.29, 4.06], "d_band_centre_of_the_clean_site_from_the_fermi_level_eV": {"Ru": -1.81}, "other_relaxed_structures": [{"binding": "2 of its C are each bonded to 3 Ru of the surface; 2 of its O are each bonded to 1 Ru of the surface.", "closest_bonds": ["adsorbate C (which had bonds to 1 O and 1 Ru) to surface Ru (which had 1 O among its neighbours), 2.15 Å", "adsorbate C (which had bonds to 1 O and 1 Ru) to surface Ru (which had 1 O among its neighbours), 2.20 Å"], "energy_from_the_same_zero_eV": -2.71}, {"binding": "1 of its C is bonded to 3 Ru of the surface; 1 of its O is bonded to 1 Ru of the surface; 1 of its H is bonded to 1 Ru of the surface; its Ru is bonded to 1 Ru of the surface; 1 of its C is bonded to 1 Ru of the surface.", "closest_bonds": ["adsorbate C (which had bonds to 1 O and 1 Ru) to surface Ru (which had 1 O among its neighbours), 2.10 Å", "adsorbate C (which had bonds to 1 O and 1 Ru) to surface Ru (which had 1 O among its neighbours), 2.10 Å"], "energy_from_the_same_zero_eV": -2.02}], "structure": {"about": "In Å, from the slab's nearest atom, with z along the outward normal.", "cell_ang": [[10.788, 0.0, 0.0], [-5.394, 9.343, 0.0], [0.0, 0.0, 28.0]], "adsorbate": ["Ru -0.01 3.52 1.32", "C -0.85 4.51 3.16", "C -0.99 5.48 2.16", "C 0.32 5.84 1.72", "C 1.27 5.10 2.47", "C 0.55 4.27 3.37", "H -1.66 4.04 3.70", "H -1.91 5.87 1.77", "H 0.57 6.63 1.01", "H 2.34 5.14 2.34", "H 0.99 3.61 4.09", "C -0.97 1.48 3.62", "C 0.07 1.66 2.53", "H -0.89 0.46 4.00", "H -1.98 1.60 3.24", "H -0.83 2.15 4.47", "H -0.01 0.86 1.81", "H 1.09 1.66 2.92", "C -1.51 2.56 0.50", "O -2.54 1.98 0.87", "C 1.50 2.57 0.45", "O 2.52 2.00 0.87"], "nearest_atoms_of_the_slab": ["O 0.00 0.00 0.00", "Ru 2.72 1.74 -1.26", "Ru -2.73 1.74 -1.26", "Ru 1.32 4.09 -1.08", "Ru -1.33 4.09 -1.08", "Ru -0.01 1.80 -0.97", "O -2.86 4.94 -0.03", "Ru 0.00 6.41 -1.26", "O 2.84 4.95 -0.03", "Ru 2.70 6.53 -1.20", "Ru -2.71 6.52 -1.20", "Ru 1.42 8.71 -1.19", "O 0.00 9.54 -0.04", "Ru 4.14 4.06 -1.21", "Ru -4.15 4.06 -1.21", "Ru -1.43 -0.65 -1.20", "Ru 1.43 -0.65 -1.19", "Ru -5.40 1.84 -1.20", "Ru -1.42 8.71 -1.19", "Ru 1.30 2.56 -3.26", "Ru -1.31 2.56 -3.26"]}}, "as_the_other_functionals_relaxed_it": {"rev-vdW-DF2": {"lattice_longer_by_percent": 0.5, "bond_from_its_C_to_Ru_ang": 2.17}, "vdW-DF2": {"lattice_longer_by_percent": 3.6, "binding": "2 of its C are each bonded to 1 Ru of the surface; 2 of its O are each bonded to 1 Ru of the surface.", "bond_from_its_C_to_Ru_ang": 2.14}}, "orbital_levels_from_the_vacuum_eV": {"about": "An empty level within 1.2 eV of the vacuum is left out.", "r²SCAN+rVV10": {"free_adsorbate": {"highest_filled": -5.7, "lowest_empty": -1.58}}}, "runs_below": "They are those on the slab with its adsorbate, and any that ran out of memory. The references' had like inputs, and are left out with their warnings. The first steps were stopped after six on purpose, which the DFT code can call a failure.", "run_times": ["relaxations with a learned potential, and not DFT (90 atoms): 41 s on one shared H100.", "search for poses with the learned potential PET-MAD-S 1.6.0 and D3, 2 runs (90 atoms): 1,367 to 1,475 s each on 16 vCPUs (AMD EPYC).", "r²SCAN+rVV10 first steps from several poses in the DFT code, 5 runs (90 atoms): 225 to 1,854 s each on 8 vCPUs (AMD EPYC, Intel Xeon).", "r²SCAN+rVV10 relaxation, 4 runs (90 atoms): 389 to 967 s each on 8 vCPUs (AMD EPYC).", "r²SCAN+rVV10 single point (90 atoms): 1,220 s on 16 vCPUs (AMD EPYC).", "r²SCAN+rVV10 single point, 3 runs (90 atoms): 446 to 514 s each on 8 vCPUs (AMD EPYC).", "rev-vdW-DF2 relaxation, 2 runs (90 atoms): 390 to 571 s each on 8 vCPUs (AMD EPYC, Intel Xeon).", "rev-vdW-DF2 single point, 2 runs (90 atoms): 181 to 202 s each on 8 vCPUs (AMD EPYC).", "vdW-DF2 relaxation, 2 runs (90 atoms): 1,004 to 1,693 s each on 8 vCPUs (AMD EPYC).", "vdW-DF2 single point, 2 runs (90 atoms): 152 to 218 s each on 8 vCPUs (AMD EPYC)."]}